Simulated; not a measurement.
{"formula": "TiNbV", "space_group": "P4/nmm", "property": "magnetocrystalline anisotropy and orbital moments", "method": {"name": "r²SCAN with spin–orbit coupling, in the projected form, by second variation, summed by tetrahedra", "program": "dft", "known_error": "On 20 ferromagnetic metals in our tests, given their measured structures and orders, it had the measured easy direction for 16 and the anisotropy constant within a factor of two for 10, but another order can reverse its sign. r²SCAN has no unique form for spins that can tilt. On 60 random magnets with small cells, in the DFT code but with smearing, older PAW data and coarser k-meshes, the spin–orbit part in its multicollinear form, which we trust less, differed from the projected form's by a median of 21%, and had the other sign for 6. In the projected form, second variation came within 10% of self-consistent runs for 56 of the 58 of those that had both."}, "notes": ["In the calculated order, spins are opposed in all of the V–V pairs at 2.63 Å and in none at 3.27 Å. The real crystal's pattern can be another.", "The anisotropy is for 0 K, and includes the dipolar energy. We haven't tested the orbital moments against measurements.", "The remaining notes are on the crystal's structure and ground state.", "r²SCAN can give a metal moments that are too large, or that the real one lacks, and can choose the wrong order.", "r²SCAN's large moments on V made several metals' volumes over 5% too large in our tests."], "caution": "Some of these results are doubtful; see the notes after them.", "structure": {"origin_choice": 2, "cell": {"a": 3.266, "c": 9.347}, "sites": [["Ti", "2c", 0.25, 0.25, 0.2373], ["Nb", "2c", 0.25, 0.25, 0.5826], ["V", "2c", 0.25, 0.25, 0.9327]], "relaxed_in": "r²SCAN", "starting_structure": "a calculated one from the Alexandria database"}, "values": {"anisotropy_constant_MJ_per_m3": -0.09, "anisotropy_energy_meV_per_magnetic_atom": -0.028, "easy_plane_at_right_angles_to": "c", "direction_is_clear_of_the_k_point_error": true, "orbital_moments_μB": {"spins along c": {"Ti": -0.013, "Nb": -0.002, "V": -0.02}, "spins along a": {"Ti": -0.009, "Nb": 0.001, "V": -0.022}}}, "ground_state": {"method": "r²SCAN", "program": "dft", "energy_above_hull_meV_per_atom": 68, "magnetic_order": "antiferromagnetic"}, "notes_on_the_results": {"notes": ["Spin–orbit coupling is added to the collinear state by second variation. In r²SCAN the spin moments within atomic spheres are Ti ±0.28, Nb ±0.03, V ±1.70 μB.", "The spins lie in the plane at right angles to c. Along c they cost 0.0280 meV per magnetic atom more, so K = −0.090 MJ/m³, to within about 0.014 from the k-points and how they are summed.", "In meV per magnetic atom, the energy along a less that along c is made of −0.0009 from spin–orbit coupling in second variation with smearing, −0.0064 from removing the smearing and −0.0207 from the dipolar fields between the atoms (without a sample's shape). Half the change in each element's spin–orbit energy is Ti −0.0139, Nb −0.0079, V +0.0217. That splits what two elements cause together equally between them, and would add up to the first part if second order were exact. The shares leave out what removing the smearing adds, so they are at best a rough guide to which element causes the anisotropy.", "Orbital moments are means over a site's atoms, projected on orthogonalised (Löwdin) atomic orbitals, in second variation, and positive where parallel to the atom's spin.", "The elements' parts nearly cancel, so second variation may be far off a self-consistent result.", "The dipolar part is summed over the spin density of the run without spin–orbit coupling. It leaves out each atom's field on itself, taking an atom to be all the points that lie nearest to it. With touching spheres as the atoms, it would be −0.0193 meV per magnetic atom, in place of −0.0207.", "In its projected form, r²SCAN sees the spin density only along the direction that is being tested, so a tilt of the spins away from that direction has no exchange field.", "By the DFT code's own check, second variation's spin–orbit part may be off even in sign, through terms of higher order in the coupling or too coarse a k-mesh.", "The finest k-mesh has 11,664 points. The directions' energies are summed on it by tetrahedra, which have no smearing but converge more slowly with the k-mesh. The density, the spin and orbital moments and the elements' shares have a Gaussian smearing of 0.1 eV. The PAW data and the cutoff, of 429 eV, are the defaults of the DFT code."]}, "run_times": {"this_property": ["r²SCAN single point (6 atoms, 432 k-points, spin-polarised): 25 s on 4 vCPUs (Intel Xeon).", "NumPy and SciPy, dipolar sum over the spin density: 4 s on 4 vCPUs (Intel Xeon).", "r²SCAN single point with force-theorem magnetic anisotropy, continued from the converged state, 2 runs (6 atoms, 432 k-points, spin-polarised): 3.1 min (3,456-point k-mesh for the non-self-consistent bands) and 6.8 min (11,664-point k-mesh for the non-self-consistent bands) on 4 vCPUs (Intel Xeon).", "Together these used 41 vCPU-minutes."]}}